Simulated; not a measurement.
{"formula": "YZnNpO6", "space_group": "P-31c", "property": "effective masses", "method": {"name": "r²SCAN without spin–orbit coupling or phonons, as the bare bands' conductivity masses, averaged over each edge's carriers at 300 K", "program": "The DFT code and BoltzTraP2 26.3.1"}, "notes": ["A carrier's mass is the harmonic mean over directions.", "The distance to the next band is the least at one k-point, among the states within 0.1 eV of the edge.", "Values are capped at 50 mₑ. A heavier mass is only rough, and the interpolation's noise can make it far too light.", "In reality an actinide's 5f bands are much changed by spin–orbit coupling and by correlation, which are left out, so the figures for any edge that is made of them are only a rough guide.", "Coordinates of k are in the reciprocal axes of the conventional cell.", "The remaining notes are on the crystal's structure and ground state.", "Where empty 5f levels set the gap, that in r²SCAN can be far narrower than a hybrid functional's, and we haven't tested it against measurement.", "With spin–orbit coupling a gap in r²SCAN is usually too narrow, so it needn't be nearer the real one than the gap without."], "caution": "Some of these results are doubtful; see the notes after them.", "values": {"electron_mass_mₑ": "over 50", "electron_masses_by_direction_mₑ": {"in the ab plane": "over 50", "along c": "over 50"}, "electron_density_of_states_mass_mₑ": "over 50", "conduction_bottom_at": "Γ", "distance_to_the_next_conduction_band_eV": 0.0, "hole_mass_mₑ": 5.2, "hole_masses_by_direction_mₑ": {"in the ab plane": 4.8, "along c": 6.1}, "hole_density_of_states_mass_mₑ": 8.8, "effective_density_of_valence_states_at_300_K_per_cm3": 6.6e+20, "valence_top_at": "near k = (0.33, 0.33, 0.15)", "distance_to_the_next_valence_band_eV": 0.0}, "structure": {"cell": {"a": 5.301, "c": 9.853}, "sites": [["Y", "2b", 0, 0, 0], ["Zn", "2c", "1/3", "2/3", 0.25], ["Np", "2d", "2/3", "1/3", 0.25], ["O", "12i", 0.0128, 0.355, 0.6365]], "relaxed_in": "r²SCAN", "starting_structure": "a calculated one from the Alexandria database"}, "ground_state": {"method": "r²SCAN", "program": "dft", "energy_above_hull_meV_per_atom": 68, "magnetic_order": "none"}, "notes_on_the_results": {"notes": ["Electrons, whose edge lies at Γ: 1100 mₑ in the ab plane and 1900 along c, with a harmonic mean of 1200. Their density-of-states mass, with all bands and valleys, is 63 mₑ. At the edge's own wavevector, the next band lies 0.01 eV higher. Among the states within 0.1 eV of the edge, that vertical distance falls to zero.", "The gap of these bands, 1.10 eV, is well under HSE06's with spin–orbit coupling, 2.56, so their edges may be other states than the real ones, or have other shapes."], "on_the_method": {"known_error": "We have no test on bands as narrow as its electrons' and holes', whose masses depend strongly on the functional, and whose real carriers often hop as small polarons."}}, "run_times": {"this_property": ["r²SCAN single point with band energies, 3 runs (18 atoms, 48 k-points): from 11 s (bands at 2 k-points) to 21 s (bands at 38 k-points) on 4 vCPUs (Intel Xeon), summing to 51 s.", "r²SCAN single point with band energies, 3 runs (18 atoms, 48 k-points): from 26 s to 29 s (both of those: bands at 320 k-points) on 16 vCPUs (Intel Xeon), summing to 84 s.", "BoltzTraP2, band interpolation and Boltzmann transport (18 atoms, 8 bands, 259 irreducible k-points): 7 s on 4 vCPUs (Intel Xeon).", "Together these used 26 vCPU-minutes."]}}